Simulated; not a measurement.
{"formula": "KCd(NO2)3", "space_group": "R3", "property": "Seebeck coefficient against doping and temperature", "of": {"carriers": "electrons"}, "method": {"name": "Boltzmann equation at a constant relaxation time, on r²SCAN's bands with spin–orbit coupling", "program": "The DFT code and BoltzTraP2 26.3.1", "known_error": "In our only tests with gaps over 1 eV in r²SCAN, on three oxides and TiCoSb, whose gaps reach 2.2 eV, it fell short of all 14 measured coefficients, typically by a third."}, "notes": ["BoltzTraP2 interpolated the bands from 219 k-points that symmetry leaves distinct, and misses further points near the edges by about 1 meV.", "Each mass is that of one parabolic band with as many electrons and the same conductivity or Seebeck coefficient.", "The values without an axis are for grains of all orientations side by side.", "While one sign of carrier conducts, the coefficient depends on how the relaxation time changes with energy, and not on its length. The second set of values has scattering in proportion to the density of states, which in doped crystals missed measurements by more, nearly always falling short, and sometimes had the wrong sign.", "Doping only moves the Fermi level in the static crystal's bands, which is crude at 10²¹ per cm³. Phonon drag and polarons are left out, and whether the crystal can be so doped or so heated isn't calculated.", "The remaining notes are on the crystal's structure and ground state.", "The gap in r²SCAN is typically 20 to 30% too narrow, by our tests."], "caution": "Some of these results are doubtful; see the notes after them.", "structure": {"cell": {"a": 7.589, "c": 9.032}, "sites": [["K", "3a", 0, 0, 0], ["Cd", "3a", 0, 0, 0.4726], ["N", "9b", 0.1676, 0.3882, 0.317], ["O", "9b", -0.0004, 0.2331, 0.289], ["O", "9b", 0.1146, 0.7385, 0.4253]], "relaxed_in": "r²SCAN", "starting_structure": "a measured one from the Crystallography Open Database"}, "values": {"net_doping_per_cm3": [1e+18, 1e+19, 1e+20, 1e+21], "seebeck_coefficient_microvolt_per_K": {"300 K": [-826, -627, -428, -227], "600 K": [-864, -665, -467, -267], "900 K": [-884, -686, -488, -288]}, "seebeck_coefficient_with_scattering_by_density_of_states_microvolt_per_K": {"300 K": [-849, -651, -453, -258], "600 K": [-887, -689, -490, -290], "900 K": [-897, -699, -500, -300]}, "seebeck_coefficient_by_axis_microvolt_per_K": {"a": {"300 K": [-823, -625, -426, -224], "600 K": [-855, -656, -458, -257], "900 K": [-875, -676, -478, -278]}, "c": {"300 K": [-829, -631, -432, -232], "600 K": [-875, -676, -478, -279], "900 K": [-896, -697, -499, -299]}}, "conductivity_over_relaxation_time_1e18_per_ohm_m_s": {"300 K": [0.00091, 0.0091, 0.09, 0.84], "600 K": [0.00052, 0.0052, 0.051, 0.49], "900 K": [0.00037, 0.0037, 0.036, 0.35]}, "conductivity_over_relaxation_time_by_axis_1e18_per_ohm_m_s": {"a": {"300 K": [0.0008, 0.008, 0.079, 0.74], "600 K": [0.00043, 0.0043, 0.043, 0.41], "900 K": [0.00029, 0.0029, 0.029, 0.28]}, "c": {"300 K": [0.0011, 0.011, 0.11, 1.0], "600 K": [0.00068, 0.0068, 0.068, 0.65], "900 K": [0.00051, 0.0051, 0.051, 0.49]}}, "fermi_level_above_the_conduction_band_bottom_eV": {"300 K": [-0.22, -0.16, -0.1, -0.03], "600 K": [-0.46, -0.35, -0.23, -0.1], "900 K": [-0.72, -0.54, -0.37, -0.18]}, "conductivity_mass_in_electron_masses": {"300 K": [31, 31, 31, 33], "600 K": [55, 55, 55, 57], "900 K": [77, 77, 77, 80]}, "seebeck_mass_in_electron_masses": {"300 K": [13, 13, 13, 12], "600 K": [8.8, 8.8, 8.7, 8.4], "900 K": [6.9, 6.9, 6.9, 6.6]}, "highest_power_factor_over_relaxation_time_1e10_W_per_m_K2_s": {"300 K": 4.4, "600 K": 3.5, "900 K": 2.9}, "doping_at_that_power_factor_per_cm3": {"300 K": 1e+21, "600 K": 1e+21, "900 K": 1e+21}, "seebeck_coefficient_at_that_power_factor_microvolt_per_K": {"300 K": -227, "600 K": -267, "900 K": -288}, "gap_of_these_bands_eV": 2.68}, "ground_state": {"method": "r²SCAN", "program": "dft", "energy_above_hull_meV_per_atom": 112, "magnetic_order": "none"}, "notes_on_the_results": {"notes": ["The electrons are so heavy that they may hop rather than move in bands, which the calculation assumes.", "The bands have a gap of 2.68 eV, against a gap of 2.68 eV without spin–orbit coupling.", "Within 0.3 eV of their bottom, the conduction bands have minima at the zone-boundary point k = (0.5, 0, 0.5) (3 valleys) and at a point near k = (0, 0, 0.5) (2 valleys, in one spin–orbit branch, 0.17 eV higher). Here k is in the reciprocal axes of the conventional cell. Valleys with a barrier of under 15 meV between them count as one. Where the coupling parts the spins, a valley that is named for a point may lie beside it.", "The highest power factor is sought among the dopings of 10¹⁷ to 10²¹ per cm³ that give the coefficient the carriers' own sign, and leave the Fermi level within 0.5 eV of the gap. At 300, 600 and 900 K it is still rising at one of those limits.", "The remaining notes are on the crystal's structure and ground state.", "Learned potentials relaxed some other structures of this formula and put them higher, and DFT didn't calculate them, so one may still be lower."]}, "run_times": {"this_property": ["r²SCAN+SOC single point with band energies, 3 runs (11 atoms, 54 k-points): from 12 s (bands at 46 k-points) to 40 s (bands at 172 k-points) on 16 vCPUs (Intel Xeon), summing to 71 s.", "BoltzTraP2, band interpolation and Boltzmann transport (11 atoms, 12 bands, 219 irreducible k-points): 7 s on 4 vCPUs (AMD EPYC).", "BoltzTraP2, band interpolation and search for valleys (11 atoms, 12 bands, 219 irreducible k-points): 4 s on 4 vCPUs (AMD EPYC).", "Together these used 20 vCPU-minutes."]}}